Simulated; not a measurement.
{"material": "amorphous LaAlO₃", "defect": "Ge in place of La", "method": "These results are calculated by density functional theory, in the hybrid HSE06 unless a key names another functional. The film is modelled by 6 periodic cells, with no surface, which were chosen from 8 for a low energy and a wide gap. First the learned potential PET-MAD-S 1.6 quenched them from the melt at about 60 K/ps, with springs to keep hot anions from pairing. r²SCAN then aged each by keeping whichever of over 100 local disturbances lowered it, and r²SCAN+rVV10 relaxed it to zero stress. Plain r²SCAN then relaxed its atoms once more. Each site is a random La atom of a cell. The film only relaxes about the defect, and isn't melted or annealed with it, so an impurity that was there during growth may be bonded otherwise. Our plane-wave PAW DFT code relaxed each charge at fixed volume and spin, first in r²SCAN (500 eV) from distorted starts and from the neighbouring charges' structures, and then in HSE06 (450 eV) from the best of those, at the k-point (¼, ¼, ¼), with Γ too for the band edges. Spin–orbit coupling and zero-point motion are left out. Charged cells have Kumagai and Oba's correction, and vertical levels that of Gake et al., both in our own code, with the film's dielectric constants from perturbation theory in r²SCAN, at Γ in one to three of its cells.", "known_error": "In our tests, mostly on vacancies, H and main-group guests in oxides and nitrides, a site's thermodynamic level in HSE06 moved by 0.05 eV in VASP at the same structures (root mean square), by 0.2 in a cell four times as large, and by 0.2 with 60% more starts, which moved a mean of six sites by 0.1. Most hardly moved, and a few by 1 eV or more. Those starts moved HSE06's vertical levels by 0.4 eV, and formation energies in both HSE06 and r²SCAN by 0.2, apart from two sites in Si₃N₄. Where we compared them, HSE06's gaps of such cells lay from about 1.5 eV under measured ones (SiO₂ and AlN) to about 1 over (Nb₂O₅), so whether a level near an edge is in a real film's gap isn't settled.", "check_against_measurements": "In HSE06, eleven vertical levels in amorphous oxides were 0.9 eV from measured absorption, photoemission and detrapping energies (root mean square), which misses our bar of 0.6, though an absorption also has the attraction that these leave out. The error in a change was 1.2 eV, against 2.1 for predicting none. HSE06's thermodynamic levels in two silicate glasses failed against redox potentials in melts: under 80% of pairs were in order, and changes were worse than predicting none. A melt compensates each charge and these cells don't, and the errors follow the defect's charge, by about 1 eV for each unit.", "definitions": "A level is the Fermi level at which two relaxed charges are equal in energy, whatever barrier lies between them. A vertical level keeps the atoms of its first charge, and has no attraction between electron and hole. Each method's edges are its own highest filled and lowest empty levels of the same cell with nothing added. They can be tail states, and they and the film's own traps can lie on the miscoordinated atoms that a fast quench leaves. U is the level at which a charge gains an electron less that at which it loses one. It is given only at sites where every carrier is on or beside the defect, and the spin on the Ge changes in both steps with no bond between anions made or broken, so its mean needn't be the difference of the mean levels. A carrier counts as spread if under about half of it lies in a sphere of 15 atoms' volume. So small a cell can't hold a shallow, hydrogen-like state. A state with no unpaired electron is spin-restricted. Each method has its own state of each charge, which is the lowest that it found, except that one with a spread carrier has to be 0.7 eV lower to count, and one with a carrier trapped elsewhere 0.5 eV. Charges that weren't tried can be lower, as the film itself can trap further carriers. A bond is any contact within 0.45 Å of the covalent radii's sum that no third atom bridges at over 80°. Formation energies have the Fermi level at the method's own valence edge, and exchange atoms with Ge and double hcp La. They leave out what the glass itself gained, where undoing the defect shows a gain. If the Ge held all the change, its formal valence would be the charge plus 3. An atom's spin or share is that in its Voronoi cell.", "charges_tried": ["+1", "0", "−1"], "site": "1 of 6", "place_angstrom": [8.16, 1.67, 3.16], "bonds_of_the_La_that_was_there_in_r2scan": "O at 2.23, O at 2.27, O at 2.38, O at 2.42, O at 2.51, O at 3.18 Å", "the_host_cells_atoms_by_number_of_bonds_in_r2scan": {"Al": {"4": 18, "5": 3}, "La": {"6": 6, "7": 9, "8": 5, "9": 1}, "O": {"3": 19, "4": 42, "5": 2}}, "structure_before_relaxing_made_from_the_r2scan_host": {"lattice_angstrom": [[11.308, -0.097, 0.206], [-0.097, 11.416, 0.007], [0.204, 0.007, 11.607]], "positions_angstrom": {"Al1": [1.47, 2.74, 6.25], "Al2": [2.61, 8.55, 4.9], "Al3": [5.11, 5.37, 9.05], "Al4": [10.72, 0.56, 5.37], "Al5": [3.9, 3.0, 1.41], "Al6": [9.84, 9.94, 7.42], "Al7": [2.59, 4.5, 3.79], "Al8": [10.85, 7.65, 5.43], "Al9": [9.4, 4.23, 0.49], "Al10": [3.88, 0.74, 11.05], "Al11": [4.68, 2.21, 4.29], "Al12": [1.26, 10.45, 0.66], "Al13": [3.54, 9.13, 10.35], "Al14": [1.08, 6.88, 10.67], "Al15": [7.06, 7.38, 7.76], "Al16": [10.46, 9.15, 10.4], "Al17": [0.74, 9.8, 3.15], "Al18": [0.61, 4.41, 1.35], "Al19": [4.67, 7.02, 3.39], "Al20": [3.34, 0.16, 5.91], "Al21": [7.64, 9.97, 2.11], "La22": [6.93, 4.98, 2.39], "La23": [7.05, 3.17, 10.75], "La24": [7.0, 4.27, 6.32], "La25": [4.63, 10.68, 2.52], "La26": [1.61, 1.46, 2.86], "La27": [2.09, 5.69, 7.29], "La28": [3.55, 5.96, 0.56], "La29": [10.14, 7.19, 1.77], "La30": [7.06, 10.79, 10.01], "La31": [7.03, 7.64, 11.42], "La32": [4.37, 8.85, 7.37], "La33": [9.77, 5.81, 8.59], "La34": [1.37, 3.31, 9.9], "La35": [1.24, 11.2, 8.58], "La36": [10.24, 0.76, 11.65], "La37": [6.98, 11.3, 6.13], "La38": [7.73, 7.98, 4.71], "La39": [4.73, 2.14, 8.08], "La40": [10.33, 4.53, 4.85], "La41": [9.42, 1.89, 8.11], "O42": [8.83, -0.09, 1.9], "O43": [5.46, 1.11, 10.31], "O44": [1.05, 4.07, 3.05], "O45": [3.28, 5.95, 3.18], "O46": [8.37, 1.33, 10.23], "O47": [6.22, 4.05, 8.69], "O48": [2.42, 3.74, 0.78], "O49": [3.03, 7.37, 6.08], "O50": [0.83, 0.72, 0.96], "O51": [9.27, 3.98, 6.99], "O52": [4.03, 8.61, 3.82], "O53": [9.3, 4.18, 10.26], "O54": [8.14, 8.28, 2.21], "O55": [8.94, 9.78, 10.97], "O56": [5.25, 9.03, 9.96], "O57": [11.01, 3.25, 0.4], "O58": [10.76, 9.21, 8.68], "O59": [0.01, 11.2, 3.86], "O60": [0.2, 9.25, 1.59], "O61": [5.29, 3.91, 0.98], "O62": [2.28, 4.11, 5.46], "O63": [8.03, 6.43, 6.65], "O64": [5.95, 1.5, 3.35], "O65": [5.06, 2.96, 5.77], "O66": [0.86, 5.82, 9.3], "O67": [6.89, 10.2, 3.76], "O68": [5.47, 5.98, 10.64], "O69": [3.55, 4.52, 8.88], "O70": [0.3, 2.2, 5.05], "O71": [9.04, 0.99, 5.26], "O72": [10.21, 4.85, 2.09], "O73": [9.87, 6.86, 4.19], "O74": [2.8, 9.53, 8.83], "O75": [7.05, 1.78, 7.45], "O76": [2.47, 1.4, 6.81], "O77": [3.68, 3.2, 3.19], "O78": [5.31, 6.98, 1.72], "O79": [2.21, 10.49, 2.44], "O80": [11.23, 1.38, 9.61], "O81": [0.78, 3.56, 7.61], "O82": [0.45, 10.33, 10.75], "O83": [5.43, 6.63, 7.86], "O84": [3.59, 0.8, 4.32], "O85": [8.13, 3.95, 4.2], "O86": [8.21, 5.77, 0.66], "O87": [6.28, 10.05, 0.96], "O88": [6.06, 6.34, 4.24], "O89": [0.99, 5.96, 0.57], "O90": [4.71, 11.34, 6.86], "O91": [3.79, 1.29, 1.13], "O92": [8.23, 3.04, 1.16], "O93": [2.86, 1.42, 9.79], "O94": [11.26, 6.31, 6.47], "O95": [3.17, 10.48, 11.45], "O96": [10.81, 7.54, 10.97], "O97": [0.94, 8.45, 4.29], "O98": [9.76, 8.92, 5.99], "O99": [7.98, 7.35, 9.24], "O100": [2.65, 7.69, 10.85], "O101": [6.69, 8.86, 6.8], "O102": [10.95, -0.05, 6.99], "O103": [2.56, 10.01, 5.87], "O104": [8.41, 10.8, 7.94], "Ge105": [8.16, 1.67, 3.16]}}, "gap_in_hse06_ev": 5.22, "gap_in_r2scan_ev": 4.06, "levels": [{"charges": "+1/0", "above_valence_edge_in_hse06_ev": 3.52, "below_conduction_edge_in_hse06_ev": 1.7, "above_valence_edge_in_r2scan_ev": 2.68}, {"charges": "0/−1", "above_valence_edge_in_hse06_ev": 2.45, "below_conduction_edge_in_hse06_ev": 2.76, "above_valence_edge_in_r2scan_ev": 1.72}, {"charges": "+1/−1", "above_valence_edge_in_hse06_ev": 2.99, "below_conduction_edge_in_hse06_ev": 2.23, "above_valence_edge_in_r2scan_ev": 2.2}], "vertical_levels": [{"from_charge": "+1", "to_charge": "0", "above_valence_edge_in_hse06_ev": 5.44, "below_conduction_edge_in_hse06_ev": -0.22, "notes_on_hse06": ["Here it lies within the conduction band."]}, {"from_charge": "0", "to_charge": "+1", "above_valence_edge_in_hse06_ev": 1.02, "below_conduction_edge_in_hse06_ev": 4.2}, {"from_charge": "0", "to_charge": "−1", "above_valence_edge_in_hse06_ev": 4.24, "below_conduction_edge_in_hse06_ev": 0.98}, {"from_charge": "−1", "to_charge": "0", "above_valence_edge_in_hse06_ev": 0.77, "below_conduction_edge_in_hse06_ev": 4.45}], "u_by_charge_in_hse06_ev": {"0": -1.07}, "states_in_hse06": [{"charge": "+1", "unpaired_electrons": 0, "lowest_of_the_charges_tried_at_fermi_levels": "below 2.99 eV", "formation_energy_in_r2scan_ev": 3.08, "correction_included_in_hse06_ev": -0.08, "bonds_of_the_added_Ge": "O at 1.79, O at 1.83, O at 1.88, O at 1.94, O at 1.94 Å", "unpaired_electrons_tried_in_either_method": [0], "starts": {"HSE06": 1, "r²SCAN": 7}, "largest_force_ev_per_angstrom": 0.007, "relaxed_positions_of_atoms_that_moved_over_0.15_angstrom": {"Al4": [10.57, 0.7, 5.18], "Al9": [9.41, 4.23, 0.69], "Al11": [4.9, 2.2, 4.22], "Al20": [3.52, 0.15, 5.82], "Al21": [7.61, 10.22, 2.27], "La22": [6.82, 4.75, 2.51], "La24": [7.15, 4.07, 6.36], "La25": [4.56, 10.42, 2.42], "La40": [10.45, 4.52, 4.71], "O42": [8.53, 0.4, 2.18], "O45": [3.38, 5.84, 3.09], "O53": [9.19, 4.24, 10.48], "O54": [8.35, 8.62, 2.37], "O55": [9.09, 10.02, 11.07], "O58": [10.77, 9.43, 8.69], "O64": [6.38, 1.95, 3.31], "O67": [6.67, 10.18, 3.81], "O71": [8.92, 1.13, 4.68], "O74": [2.93, 9.77, 8.86], "O75": [7.17, 1.84, 7.33], "O76": [2.54, 1.37, 6.62], "O78": [5.17, 7.22, 1.6], "O81": [0.91, 3.44, 7.65], "O84": [3.99, 0.68, 4.21], "O85": [8.33, 3.61, 4.06], "O86": [8.12, 5.7, 0.93], "O88": [6.1, 6.37, 4.07], "O92": [8.35, 2.92, 1.5], "O102": [10.64, 0.12, 6.84], "Ge105": [8.16, 1.91, 3.14]}}, {"charge": "0", "unpaired_electrons": 1, "carriers": "on or beside the defect", "formation_energy_in_r2scan_ev": 5.76, "bonds_of_the_added_Ge": "O at 1.80, O at 1.82, O at 1.89 Å", "atoms_with_most_spin": [{"atom": "Ge105", "spin": 0.48}, {"atom": "O92", "spin": 0.14, "from_the_added_atom_angstrom": 2.4, "bonds": "Al at 1.81, La at 2.47, La at 2.49, La at 2.92 Å"}, {"atom": "O71", "spin": 0.13, "from_the_added_atom_angstrom": 1.9, "bonds": "Al at 1.78, Ge at 1.89, La at 2.48 Å"}], "unpaired_electrons_tried_in_either_method": [1], "starts": {"HSE06": 1, "r²SCAN": 13}, "largest_force_ev_per_angstrom": 0.015, "relaxed_positions_of_atoms_that_moved_over_0.15_angstrom": {"Al4": [10.63, 0.65, 5.24], "Al11": [4.97, 2.16, 4.19], "Al19": [4.61, 7.04, 3.21], "Al20": [3.53, 0.15, 5.79], "Al21": [7.57, 10.08, 2.19], "La22": [6.99, 4.63, 2.52], "La24": [7.11, 4.14, 6.39], "La25": [4.53, 10.27, 2.35], "O42": [8.56, 0.19, 2.12], "O45": [3.36, 5.83, 3.03], "O49": [2.94, 7.43, 6.24], "O52": [3.9, 8.5, 3.87], "O53": [9.2, 4.27, 10.33], "O54": [8.23, 8.46, 2.23], "O55": [9.08, 10.02, 11.04], "O58": [10.77, 9.39, 8.68], "O64": [6.55, 1.94, 3.41], "O67": [6.67, 10.09, 3.75], "O69": [3.5, 4.64, 8.98], "O71": [8.94, 0.98, 4.81], "O74": [2.85, 9.73, 8.84], "O76": [2.57, 1.38, 6.58], "O77": [3.8, 3.09, 3.16], "O78": [4.94, 7.5, 1.53], "O81": [0.95, 3.44, 7.62], "O84": [4.07, 0.63, 4.18], "O85": [8.25, 4.15, 4.35], "O86": [8.15, 5.76, 0.84], "O88": [6.07, 6.39, 3.9], "O102": [10.74, 0.08, 6.89], "Ge105": [8.33, 1.64, 3.15]}}, {"charge": "−1", "unpaired_electrons": 0, "carriers": "on or beside the defect", "lowest_of_the_charges_tried_at_fermi_levels": "above 2.99 eV", "formation_energy_in_r2scan_ev": 7.48, "correction_included_in_hse06_ev": 0.25, "bonds_of_the_added_Ge": "O at 1.84, O at 1.93, O at 1.98 Å", "unpaired_electrons_tried_in_either_method": [0, 2], "starts": {"HSE06": 1, "r²SCAN": 28}, "largest_force_ev_per_angstrom": 0.037, "relaxed_positions_of_atoms_that_moved_over_0.15_angstrom": {"Al7": [2.67, 4.41, 3.7], "Al11": [5.01, 2.17, 4.24], "Al16": [10.52, 9.29, 10.47], "Al19": [4.58, 7.02, 3.09], "Al20": [3.55, 0.12, 5.77], "Al21": [7.6, 10.08, 2.25], "La22": [7.11, 4.46, 2.5], "La24": [7.1, 4.08, 6.41], "La25": [4.55, 10.25, 2.34], "La28": [3.51, 5.92, 0.34], "La36": [10.11, 0.97, 11.79], "La37": [7.01, 11.18, 6.0], "La38": [7.68, 7.71, 4.66], "La39": [4.79, 2.0, 8.02], "O42": [8.61, 0.17, 2.26], "O45": [3.32, 5.81, 2.94], "O47": [6.01, 3.99, 8.64], "O49": [2.97, 7.4, 6.23], "O52": [3.91, 8.46, 3.83], "O53": [9.2, 4.34, 10.22], "O54": [8.24, 8.44, 2.25], "O55": [9.1, 10.07, 11.09], "O63": [7.95, 6.35, 6.79], "O64": [6.66, 2.01, 3.63], "O66": [0.7, 5.86, 9.24], "O67": [6.65, 10.02, 3.78], "O68": [5.66, 5.91, 10.67], "O69": [3.43, 4.86, 9.22], "O71": [9.02, 0.81, 5.03], "O74": [2.85, 9.74, 8.85], "O76": [2.6, 1.34, 6.58], "O77": [3.82, 3.09, 3.18], "O78": [4.83, 7.57, 1.42], "O81": [1.09, 3.44, 7.65], "O84": [4.11, 0.63, 4.18], "O85": [8.2, 4.59, 4.45], "O88": [6.06, 6.36, 3.71], "O92": [8.26, 3.04, 0.92], "O99": [7.94, 7.55, 9.28], "O100": [2.6, 7.71, 10.7], "Ge105": [8.58, 1.65, 3.35]}}]}